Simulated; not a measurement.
{"formula": "Ni4Ga3Si", "space_group": "R3", "property": "electric field gradients and quadrupole couplings", "method": {"name": "r²SCAN", "program": "our DFT code", "known_error": "In our tests on 74 crystals, 83 quadrupole couplings of various elements lay typically 10% from the measured ones, and within 25% four times in five, though small ones can be far off."}, "notes": ["The gradients are for atoms at rest. Vzz is the tensor's principal value of largest size. A coupling is the size of eQVzz/h, for the isotope's tabulated quadrupole moment Q (Stone, IAEA, INDC(NDS)-0833, 2021). A site's number counts its element's sites in the structure's order."], "caution": "Some of these results are doubtful; see the notes after them.", "structure": {"cell": {"a": 6.511, "c": 7.789}, "sites": [["Ni", "3a", 0, 0, 0], ["Ni", "9b", 0.0302, 0.2625, 0.4924], ["Ga", "9b", 0.1085, 0.709, 0.918], ["Si", "3a", 0, 0, 0.7093]], "relaxed_in": "r²SCAN", "starting_structure": "a calculated one from the Materials Project"}, "values": {"sites": {"Ni1": {"Vzz_1e21_V_per_m2": 1.29, "asymmetry": 0.0, "isotope": "61Ni", "quadrupole_coupling_size_MHz": 5.05, "highest_NQR_line_MHz": 2.52}, "Ni2": {"Vzz_1e21_V_per_m2": 1.22, "asymmetry": 0.96, "isotope": "61Ni", "quadrupole_coupling_size_MHz": 4.8, "highest_NQR_line_MHz": 2.74}, "Ga": {"Vzz_1e21_V_per_m2": -5.43, "asymmetry": 0.12, "Vzz_axis": "towards a neighbouring Ni", "isotope": "69Ga", "quadrupole_coupling_size_MHz": 22.5, "highest_NQR_line_MHz": 11.3}, "Si": {"Vzz_1e21_V_per_m2": -3.69, "asymmetry": 0.0}}}, "ground_state": {"method": "r²SCAN", "program": "our DFT code", "energy_above_hull_meV_per_atom": 36, "magnetic_order": "none"}, "notes_on_the_results": {"notes": ["Among the atoms of Ga, Vzz lies along 3 different directions.", "By Löwdin's projections, Ga's p orbital along the axis of Vzz holds 0.90 electrons, and the two across it 0.78 each on average. These counts move charge from anions to cations, so they compare only between sites with like neighbours, and to about 0.03 electron. In our tests an imbalance of under 0.2 electron followed the gradient poorly.", "The gradient at Ni1 and Ni2 is less sure than the known error says. In our repeats of gradients over 0.3 × 10²¹ V/m² that passed our other checks, our DFT code's and VASP's sizes differed by over a quarter at 17 of 48 sites of Ni and 12 of 44 of Ir, against 4% of all others.", "At Ni1, Ni2 and Si, a coarser mesh of k-points may change the gradient by up to a quarter, or by 0.04 × 10²¹ V/m² where it is small.", "Where the asymmetry is near 1, Vzz's sign and axis say little."]}, "run_times": {"this_property": ["Our DFT code, r²SCAN single point with electric field gradients, 2 runs (8 atoms): 33 s (2,000 k-points) and 57 s (4,394 k-points) on 16 vCPUs (AMD EPYC).", "Our DFT code, r²SCAN single point (8 atoms, 1,024 k-points): 64 s on 4 vCPUs (AMD EPYC).", "Together these used 28 vCPU-minutes."]}}